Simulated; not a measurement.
{"formula": "CaFe3Ti4O12", "space_group": "Im-3", "property": "phonon spectrum", "method": {"name": "harmonic phonons by finite displacements in r²SCAN+U", "program": "Our DFT code for the forces and phonopy 4.13 for the interpolation, with our own scripts for the force constants and sums", "known_error": "In our tests of r²SCAN, 11 of 136 crystals with a measured structure had an imaginary mode, and in 7 crystals whose lowest mode was at 20i to 73i cm⁻¹, VASP's lay within 9 cm⁻¹ of it."}, "notes": ["The force constants are from frozen waves at 3 distinct wavevectors, on a superlattice that is at least 12 Å across.", "The LO–TO splitting is from Born charges and ε∞ found by perturbation theory in our DFT code with PBEsol+U, on the crystal as relaxed in PBEsol+U, with a U of 3.5 eV on Fe, so the longitudinal modes and the highest frequency are less sure than the rest.", "The zone's boundary is listed only where a wave doubles the cell.", "The dispersion's lines are in the reciprocal axes of the conventional cell, and run from Γ up to the wave that doubles the primitive cell. A point with * is interpolated, which is least sure for the lowest branches, and can make a real mode imaginary. At ζ = 0 the longitudinal modes have their shift for that direction.", "A negative frequency is an imaginary one.", "The remaining notes are on the crystal's structure and ground state.", "The measured crystal that matches it was made under high pressure, and may be only metastable at normal pressure.", "In our tests on oxides, the gap in r²SCAN with a U missed measured ones by 0.5 eV on average, and was about as often too wide as too narrow.", "r²SCAN+U can choose the wrong magnetic order, or give one to a crystal that really has none."], "caution": "Some of these results are doubtful; see the notes after them.", "values": {"has_imaginary_modes": true, "most_imaginary_frequency_cm-1": -39, "most_imaginary_at": "Γ", "highest_frequency_cm-1": 786, "optical_frequencies_at_gamma_cm-1": [-39, -39, -39, 109, 109, 109, 115, 115, 145, 145, 145, 163, 183, 183, 183, 196, 196, 196, 229, 229, 249, 249, 249, 265, 265, 265, 313, 313, 313, 375, 375, 375, 411, 411, 411, 416, 433, 460, 460, 469, 469, 469, 480, 498, 498, 498, 527, 527, 527, 531, 531, 531, 549, 549, 748, 748, 748], "frequencies_at_zone_boundary_cm-1": {"N": [-18, 32, 45, 105, 106, 127, 128, 129, 130, 133, 146, 156, 172, 178, 189, 191, 195, 212, 214, 224, 241, 249, 257, 261, 268, 273, 279, 292, 304, 324, 342, 342, 346, 366, 370, 377, 382, 398, 416, 440, 441, 445, 457, 478, 489, 493, 494, 499, 502, 509, 513, 521, 530, 552, 553, 558, 745, 748, 757, 759], "H": [34, 34, 34, 102, 102, 102, 114, 114, 114, 146, 146, 146, 163, 163, 163, 185, 185, 185, 213, 213, 213, 228, 228, 228, 241, 241, 241, 272, 291, 291, 336, 336, 336, 366, 366, 366, 373, 373, 431, 431, 431, 466, 466, 466, 478, 479, 479, 479, 505, 505, 505, 524, 524, 556, 592, 592, 719, 719, 719, 786]}, "dispersion_cm-1": {"(ζ, 0, 0)": {"ζ = 0": [-39, -39, 0, 0, 0, 31, 109, 109, 115, 115, 129, 145, 145, 158, 163, 183, 183, 184, 196, 196, 229, 229, 249, 249, 249, 265, 265, 265, 313, 313, 313, 331, 375, 375, 406, 411, 411, 416, 433, 460, 460, 469, 469, 469, 477, 480, 498, 498, 517, 527, 527, 527, 531, 531, 549, 549, 722, 748, 748, 748], "ζ = 1/2*": [-23, 28, 45, 92, 93, 104, 129, 131, 139, 140, 145, 145, 150, 170, 176, 181, 184, 196, 200, 212, 225, 228, 232, 249, 262, 277, 278, 289, 290, 294, 312, 345, 362, 366, 386, 389, 398, 401, 416, 428, 442, 451, 469, 475, 476, 487, 496, 501, 504, 516, 519, 520, 525, 535, 564, 571, 737, 738, 746, 770], "ζ = 1": [34, 34, 34, 102, 102, 102, 114, 114, 114, 146, 146, 146, 163, 163, 163, 185, 185, 185, 213, 213, 213, 228, 228, 228, 241, 241, 241, 272, 291, 291, 336, 336, 336, 366, 366, 366, 373, 373, 431, 431, 431, 466, 466, 466, 478, 479, 479, 479, 505, 505, 505, 524, 524, 556, 592, 592, 719, 719, 719, 786]}, "(ζ, ζ, 0)": {"ζ = 0": [-39, -39, 0, 0, 0, 31, 109, 109, 115, 115, 129, 145, 145, 158, 163, 183, 183, 184, 196, 196, 229, 229, 249, 249, 249, 265, 265, 265, 313, 313, 313, 331, 375, 375, 406, 411, 411, 416, 433, 460, 460, 469, 469, 469, 477, 480, 498, 498, 517, 527, 527, 527, 531, 531, 549, 549, 722, 748, 748, 748], "ζ = 1/4*": [-26, 23, 37, 74, 80, 117, 120, 121, 128, 140, 142, 147, 154, 173, 184, 186, 189, 192, 200, 218, 218, 228, 240, 251, 252, 259, 269, 285, 296, 315, 317, 341, 371, 373, 393, 398, 401, 407, 447, 450, 454, 459, 470, 470, 476, 480, 483, 486, 517, 520, 526, 526, 530, 534, 553, 556, 732, 749, 753, 754], "ζ = 1/2": [-18, 32, 45, 105, 106, 127, 128, 129, 130, 133, 146, 156, 172, 178, 189, 191, 195, 212, 214, 224, 241, 249, 257, 261, 268, 273, 279, 292, 304, 324, 342, 342, 346, 366, 370, 377, 382, 398, 416, 440, 441, 445, 457, 478, 489, 493, 494, 499, 502, 509, 513, 521, 530, 552, 553, 558, 745, 748, 757, 759]}, "(ζ, ζ, ζ)": {"ζ = 0": [-39, -39, 0, 0, 0, 31, 109, 109, 115, 115, 129, 145, 145, 158, 163, 183, 183, 184, 196, 196, 229, 229, 249, 249, 249, 265, 265, 265, 313, 313, 313, 331, 375, 375, 406, 411, 411, 416, 433, 460, 460, 469, 469, 469, 477, 480, 498, 498, 517, 527, 527, 527, 531, 531, 549, 549, 722, 748, 748, 748], "ζ = 1/2*": [23, 23, 23, 125, 125, 125, 129, 129, 129, 133, 133, 169, 184, 184, 184, 210, 210, 210, 239, 239, 277, 277, 277, 281, 288, 288, 288, 321, 321, 324, 324, 324, 345, 345, 345, 378, 378, 378, 424, 441, 441, 441, 455, 455, 480, 496, 496, 496, 520, 520, 520, 524, 524, 550, 550, 550, 751, 759, 759, 759], "ζ = 1": [34, 34, 34, 102, 102, 102, 114, 114, 114, 146, 146, 146, 163, 163, 163, 185, 185, 185, 213, 213, 213, 228, 228, 228, 241, 241, 241, 272, 291, 291, 336, 336, 336, 366, 366, 366, 373, 373, 431, 431, 431, 466, 466, 466, 478, 479, 479, 479, 505, 505, 505, 524, 524, 556, 592, 592, 719, 719, 719, 786]}}, "density_of_states": {"bin_width_cm-1": 40, "percent_of_modes": [3, 1, 4, 11, 9, 8, 8, 6, 6, 7, 4, 7, 10, 7, 1, 0, 0, 0, 5, 1], "percent_imaginary": 0.9}, "mean_frequency_cm-1": null, "zero_point_energy_meV_per_atom": null, "vibrational_entropy_J_per_K_mol_atoms": null, "isochoric_heat_capacity_J_per_K_mol_atoms": null}, "structure": {"cell": {"a": 7.48}, "sites": [["Ca", "2a", 0, 0, 0], ["Fe", "6b", 0, 0.5, 0.5], ["Ti", "8c", 0.25, 0.25, 0.25], ["O", "24g", 0, 0.1882, 0.2986]], "relaxed_in": "r²SCAN+U (U = 2.5 eV on Fe and 1.4 eV on Ti)", "starting_structure": "a measured one from the Crystallography Open Database"}, "ground_state": {"method": "r²SCAN+U", "program": "our DFT code", "energy_above_hull_meV_per_atom": 29, "magnetic_order": "ferromagnetic", "kind_of_order_is_decided_in_this_method": false}, "notes_on_the_results": {"notes": ["There are imaginary modes at 2 of the 3 wavevectors that were calculated. The lowest calculated mode is 39i cm⁻¹ at Γ. It has 77% of its kinetic energy on Fe and 18% on O. Fe moves furthest. So the crystal would distort at 0 K, unless zero-point motion prevents it. Heat can make such a structure stable, which harmonic phonons can't show.", "The optical frequencies at Γ are without the shift of the longitudinal modes, which takes none above the highest.", "The sums over the modes don't count as values, since they need every mode to be real. With every imaginary mode, which is 0.9% of all, taken as a real one of the same size, the sums over the zone give a mean frequency of 338 cm⁻¹, a zero-point energy of 62.8 meV per atom, and at 298 K an entropy of 21.3 and a heat capacity of 19.5 J/(K·mol of atoms). The lowest gap in the spectrum runs from 592 to 719 cm⁻¹.", "The forces are those of its calculated ferromagnetic order at 0 K.", "The remaining notes are on the crystal's structure and ground state.", "The magnetic order is undecided, since the lowest states are too close to rank with confidence.", "The gap depends on the order: in r²SCAN+U and on the same k-points, another state, with opposed spins and no net moment, has a gap that is 0.12 eV wider."]}, "run_times": {"this_property": ["Our DFT code, r²SCAN+U single point (20 atoms, 6×6×6 k-mesh, spin-polarised): 26 s on 4 vCPUs (AMD EPYC).", "Our DFT code, r²SCAN+U single point, 29 runs (spin-polarised): from 91 s (20 atoms, 6×6×6 k-mesh) to 11 min (40 atoms, 108 k-points) on 16 vCPUs, summing to 2.1 h.", "Our DFT code, PBEsol+U single point, 5 runs (20 atoms, spin-polarised): from 6 s (3×3×3 k-mesh, light settings) to 23 s (6×6×6 k-mesh) on 4 vCPUs (AMD EPYC), summing to 54 s.", "Our DFT code, PBEsol+U search for the lowest filling of the orbitals, 2 runs (20 atoms, 3×3×3 k-mesh, spin-polarised, light settings): 8 to 68 s each on 4 vCPUs (AMD EPYC).", "Our DFT code, PBEsol+U relaxation (20 atoms, 4×4×4 k-mesh, spin-polarised, 5 steps): 18 s on 4 vCPUs (AMD EPYC).", "Our DFT code, PBEsol+U single point with band energies, 2 runs (20 atoms, 6×6×6 k-mesh, spin-polarised): 17 s (bands at 4 k-points) and 24 s (bands at 23 k-points) on 4 vCPUs (AMD EPYC).", "Our DFT code, PBEsol+U DFPT permittivity and Born charges with their ground state (20 atoms, 5×5×5 k-mesh, 8×8×8 k-mesh for the field's response in a reduced basis, spin-polarised): 2.1 min on 16 vCPUs (AMD EPYC).", "phonopy, phonon spectrum and thermal properties from given force constants (20 atoms): 4 s on 4 vCPUs (AMD EPYC).", "phonopy, phonon density of states from given force constants (20 atoms): 3 s on 4 vCPUs (AMD EPYC).", "phonopy, phonon dispersion from given force constants (20 atoms): 3 s on 4 vCPUs (AMD EPYC).", "Together these used 34 vCPU-hours."]}}